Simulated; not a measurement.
{"formula": "Ti3Rh2Zn", "space_group": "P-3m1", "property": "electric field gradients and quadrupole couplings", "method": {"name": "r²SCAN", "program": "dft", "known_error": "In our tests on 74 crystals, 83 quadrupole couplings of various elements lay typically 10% from the measured ones, and within 25% four times in five, though small ones can be far off."}, "notes": ["The gradients are for atoms at rest. Vzz is the tensor's principal value of largest size. A coupling is the size of eQVzz/h, for the isotope's tabulated quadrupole moment Q (Stone, IAEA, INDC(NDS)-0833, 2021). A site's number counts its element's sites in the structure's order."], "caution": "Some of these results are doubtful; see the notes after them.", "values": {"sites": {"Ti1": {"Vzz_1e21_V_per_m2": -2.88, "asymmetry": 0.0, "isotope": "49Ti", "quadrupole_coupling_size_MHz": 17.2, "highest_NQR_line_MHz": 3.68}, "Ti2": {"Vzz_1e21_V_per_m2": 0.77, "asymmetry": 0.0, "isotope": "49Ti", "quadrupole_coupling_size_MHz": 4.6, "highest_NQR_line_MHz": 0.986}, "Rh": {"Vzz_1e21_V_per_m2": 2.24, "asymmetry": 0.0}, "Zn": {"Vzz_1e21_V_per_m2": -1.72, "asymmetry": 0.0, "Vzz_axis": "along c (towards a neighbouring Ti)", "isotope": "67Zn", "quadrupole_coupling_size_MHz": 5.06, "highest_NQR_line_MHz": 1.52}}}, "structure": {"cell": {"a": 4.351, "c": 5.532}, "sites": [["Ti", "1a", 0, 0, 0], ["Ti", "2d", "1/3", "2/3", 0.3152], ["Rh", "2d", "1/3", "2/3", 0.7821], ["Zn", "1b", 0, 0, 0.5]], "relaxed_in": "r²SCAN", "starting_structure": "a calculated one from the Alexandria database"}, "ground_state": {"method": "r²SCAN", "program": "dft", "energy_above_hull_meV_per_atom": 86, "magnetic_order": "none"}, "notes_on_the_results": {"notes": ["At Ti1, Ti2 and Rh, a coarser mesh of k-points may change the gradient by up to a quarter, or by 0.04 × 10²¹ V/m² where it is small."]}, "run_times": {"this_property": ["r²SCAN single point with electric field gradients (6 atoms, 4,500 k-points): 7 s on 16 vCPUs (AMD EPYC).", "r²SCAN single point with electric field gradients (6 atoms, 2,304 k-points): 15 s on 4 vCPUs (AMD EPYC).", "Together these used 2.9 vCPU-minutes."]}}